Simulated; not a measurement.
{"formula": "Mg4CdS5", "space_group": "I-4m2", "property": "point defect", "of": {"defect": "interstitial H"}, "method": {"name": "DD-RSH-CAM supercell at one k-point, with the atoms held where r²SCAN left them after a search in PBEsol, and corrected for its size", "program": "VASP 6.6.1, with our DFT code for the band gap and the permittivities, and pydefect 0.10.1 for the correction", "known_error": "Hydrogen's levels were 0.13 eV from measured ones on average in eight semiconductors, though in wide gaps it came out deep where a shallow state is also seen."}, "notes": ["Charges from +1 to −1 were calculated, in a supercell of 90 atoms whose images lie 12.1 Å apart. There, at one mean-value k-point, away from Γ, VASP relaxed eleven defect structures with PBEsol, and then, with r²SCAN, the best at each charge that the defect held. A relaxation stops, often at its first step in the second functional, once it is predicted to gain under 4 meV more in the first or 8 meV in the second, and that gain is counted. One that runs out of steps may have up to 50 meV left. The size correction (after Kumagai and Oba) uses a static permittivity of 6.7 to 6.8 by axis.", "VASP then ran DD-RSH-CAM on four of the defect's structures and on the perfect cell, with the atoms held. Those are the states that were stable in r²SCAN or might become so, and the hybrid hasn't tested any other charge. The valence-band top is the perfect cell's highest level, moved by r²SCAN's step from its k-point to the true top, and the gap of 4.7 eV is DD-RSH-CAM's by our DFT code. DD-RSH-CAM's share of exact exchange falls from 100% at short range to 25% at long range, which is the inverse of the crystal's electronic permittivity, and is half way between at 0.4 Å.", "Only its likeliest places were calculated, so a lower one may have been missed. Only the nearest neighbours are listed, so longer bonds may be left out.", "The remaining notes are on the crystal's structure and ground state.", "The gap in r²SCAN is typically 20 to 30% too narrow, by our tests."], "structure": {"cell": {"a": 4.037, "c": 28.479}, "sites": [["Mg", "4e", 0, 0, 0.2009], ["Mg", "4e", 0, 0, 0.3974], ["Cd", "2a", 0, 0, 0], ["S", "2c", 0, 0.5, 0.25], ["S", "4f", 0, 0.5, 0.054], ["S", "4f", 0, 0.5, 0.6518]], "relaxed_in": "r²SCAN", "starting_structure": "a calculated one, made by putting other elements into a structure from the Materials Project or the Crystallography Open Database and relaxing it with the learned potential PET-OMat"}, "values": {"host_band_gap_eV": 4.72, "stable_charges": [1, -1], "transition_levels": [{"charges": "+1/-1", "above_valence_band_eV": 3.03, "below_conduction_band_eV": 1.7}]}, "ground_state": {"method": "r²SCAN", "program": "our DFT code", "energy_above_hull_meV_per_atom": 27, "magnetic_order": "none"}, "notes_on_the_results": {"notes": ["As the Fermi level rises through the gap, the defect's charge goes from +1 to −1. (+1/−1) lies 3.03 eV above the valence-band top and 1.70 eV below the conduction-band bottom. It takes more than one electron at once (negative U), and there the charge 0 lies 0.83 eV higher.", "Counting from the valence-band top, the study from r²SCAN's energies, in HSE06's gap of 3.7 eV, has (+1/−1) at 2.26 eV. That puts (+1/−1) 1.48 eV below HSE06's conduction-band bottom.", "At a charge of +1, it has 1 S at 1.37 Å. At a charge of −1, it has 4 Mg at 2.10 to 2.15 Å.", "The remaining notes are on the crystal's structure and ground state.", "Another structure of this formula, one from Alexandria in space group P3m1, lies 6 meV per atom below the crystal."]}, "run_times": {"this_property": ["Our DFT code, r²SCAN DFPT permittivity and Born charges with their ground state (10 atoms, 49 k-points, further k-points of its own for the field's response): 43 s on 4 vCPUs (AMD EPYC).", "Our DFT code, RPA@r²SCAN dielectric matrix at one q-point with its ground state (10 atoms, 9 k-points, 968 empty bands, 150 eV screening cutoff): 48 s on 16 vCPUs (AMD EPYC).", "Our DFT code, DD-RSH-CAM single point (10 atoms, 25 k-points): 28 s on 16 vCPUs (AMD EPYC).", "Our DFT code, r²SCAN single point (10 atoms, 49 k-points): 7 s on 4 vCPUs (AMD EPYC).", "Our DFT code, HSE06 single point (10 atoms, 25 k-points): 17 s on 16 vCPUs (AMD EPYC).", "Our DFT code, r²SCAN single point with band energies (10 atoms, 81 k-points, bands at 4 k-points): 8 s on 4 vCPUs (AMD EPYC).", "Our DFT code, r²SCAN DFPT Γ-point phonons, permittivity and Born charges with their ground state (10 atoms, 49 k-points, further k-points of its own for the field's response): 24 s on 16 vCPUs (AMD EPYC).", "pydefect, finite-size charge corrections, 20 runs: 2 to 4 s each on 4 vCPUs, summing to 61 s.", "Its runs, timed or not, include those on the perfect crystal, and the semilocal search for the defect's structures."]}}